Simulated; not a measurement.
{"formula": "ZnCo2O4", "space_group": "Fd-3m", "property": "the optical frequencies, with the atoms that move in each", "method": {"name": "lattice dynamics at Γ, starting from the crystal as relaxed in BLYP", "program": "our DFT code", "run_in": "BLYP", "as_run": ["Our DFT code calculated the vibrations at Γ by perturbation theory in BLYP, for the relaxed crystal."], "in_general": "The harmonic frequencies at the zone centre of the primitive cell are calculated in the ground state's own method and magnetic order, for a metal or an insulator. They leave out the longitudinal shift, anharmonicity and the rest of the zone, so they can't show that a crystal is stable. Against 15 or more crystals' measurements, r²SCAN's and HSE06's highest frequency was typically 2 or 3% off, more if soft. Our DFT code gives the force constants, or VASP the forces on displaced atoms, from which our own scripts take them. The scripts impose the crystal's symmetry and the acoustic sum rule, and find the modes."}, "notes": ["Our DFT code calculated the vibrations at Γ by perturbation theory in BLYP, for the relaxed crystal."], "structure": {"origin_choice": 2, "cell": {"a": 8.247}, "sites": [["Zn", "8a", 0.125, 0.125, 0.125], ["Co", "16d", 0.5, 0.5, 0.5], ["O", "32e", 0.2646, 0.2646, 0.2646]], "relaxed_in": "BLYP", "starting_structure": "a calculated one from the Materials Project"}, "values": {"lowest_optical_vibration_at_Γ_in_cm⁻¹": 170, "highest_vibration_at_Γ_without_the_longitudinal_shift_in_cm⁻¹": 657}, "notes_on_the_results": {"notes": ["Optical vibrations at Γ in cm⁻¹, each with the element that has the largest share of its kinetic energy: 170 (×3, 95% Zn), 187 (×3, 66% Zn), 234 (×3, 79% Co), 344 (×2, 100% Co), 364 (×3, 85% Co), 412 (×3, 100% O), 440 (×2, 100% O), 446 (100% Co), 474 (×3, 79% O), 475 (×3, 96% O), 492 (×2, 100% O), 530 (×3, 70% O), 568 (×3, 99% O), 594 (×3, 87% O), 638 (100% O), 657 (100% O). In a polar crystal these are the transverse frequencies.", "Each element's frequency in cm⁻¹, if one of its atoms moved in every primitive cell, all in step, with the other atoms held, as a root mean square over sites and directions: Zn 194, Co 348 and O 498. The root mean square of all the frequencies at Γ, with the three acoustic ones as zero, is 426 cm⁻¹."]}, "run_times": {"this_calculation": ["Our DFT code, BLYP DFPT Γ-point phonons with their ground state (14 atoms, 6×6×6 k-mesh): 63 s on 16 vCPUs (AMD EPYC)."]}}